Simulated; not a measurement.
{"formula": "TlBi2O4Br", "space_group": "P4/mmm", "property": "elastic stiffness", "method": {"name": "r²SCAN, from the stresses under strains of about 1% with the atoms relaxed, at 0 K", "program": "our DFT code", "known_error": "In our tests of r²SCAN on semiconductors and insulators without moments, the bulk modulus was typically 6% from the measured one (167 crystals), and the shear modulus 4%, mostly too high (57)."}, "notes": ["The constants are the independent ones, in Voigt's notation, with x along a and y in the plane of a and b.", "The first three moduli are a polycrystal's, as Hill's means of Reuss's and Voigt's bounds, and they give the sound speeds and the Debye temperature. The hydrostatic bulk modulus is a single crystal's, in the limit of zero pressure. The minimum conductivity is Cahill's estimate of what vibrations alone would carry in the same solid fully disordered, at high temperature, and isn't the crystal's.", "An elastically stable crystal can still have unstable vibrations.", "The values leave out spin–orbit coupling.", "The remaining notes are on the crystal's structure and ground state.", "The gap in r²SCAN is typically 20 to 30% too narrow, by our tests.", "With spin–orbit coupling a gap in r²SCAN is usually too narrow, so it needn't be nearer the real one than the gap without."], "caution": "Some of these results are doubtful; see the notes after them.", "structure": {"cell": {"a": 3.88, "c": 9.307}, "sites": [["Tl", "1a", 0, 0, 0], ["Bi", "2h", 0.5, 0.5, 0.2678], ["Br", "1b", 0, 0, 0.5], ["O", "4i", 0, 0.5, 0.1498]], "relaxed_in": "r²SCAN", "starting_structure": "a calculated one, made by putting other elements into a structure from the Materials Project or the Crystallography Open Database and relaxing it with the learned potential PET-OMat"}, "values": {"bulk_modulus_GPa": 71.4, "shear_modulus_GPa": 21.0, "young_modulus_GPa": 57.4, "poisson_ratio": 0.37, "elastically_stable": true, "elastic_constants_GPa": {"C11": 148, "C12": 95.6, "C13": 32.9, "C33": 82.4, "C44": 4.5, "C66": 79.8}, "density_g_per_cm3": 9.08, "hydrostatic_bulk_modulus_GPa": 64.7, "bulk_modulus_bounds_GPa": [64.7, 78.0], "shear_modulus_bounds_GPa": [9.7, 32.3], "universal_anisotropy_index": 12, "bulk_over_shear_modulus": 3.4, "young_moduli_along_x_y_z_GPa": [85.1, 85.1, 73.5], "linear_compressibilities_along_x_y_z_per_TPa": [2.76, 2.76, 9.93], "longitudinal_sound_speed_km_per_s": 3.31, "transverse_sound_speed_km_per_s": 1.52, "mean_sound_speed_km_per_s": 1.71, "debye_temperature_K": 196, "minimum_lattice_thermal_conductivity_W_per_m_K": 0.52}, "ground_state": {"method": "r²SCAN", "program": "our DFT code", "energy_above_hull_meV_per_atom": 0, "magnetic_order": "none"}, "repeats": [{"of": "small strains", "report": ["VASP relaxed and strained the crystal again, in r²SCAN.", "Elastic constants in GPa (atoms relaxed under strains of about 1%, x along a and y in the plane of a and b): C₁₁ = 148, C₁₂ = 95.3, C₁₃ = 32.7, C₃₃ = 82.5, C₄₄ = 4.0, C₆₆ = 79.4.", "A polycrystal, by Hill's mean: bulk modulus 71.1 GPa, shear modulus 20.3 GPa, Young's modulus 55.6 GPa, Poisson's ratio 0.37. The crystal is so anisotropic that the mean is only a rough guide, since Reuss's and Voigt's bounds put the shear modulus between 8.6 and 31.9 GPa."], "run_times": {"this_calculation": ["The learned potential PET-OMat, finite-difference Hessian to precondition DFT's relaxation, 5 runs (8 atoms): 6 to 7 s each on 4 vCPUs (Intel Xeon), summing to 33 s."]}}], "notes_on_the_results": {"notes": ["The crystal is so anisotropic that its polycrystal's shear modulus, and what follows from that, is only a rough guide."]}, "run_times": {"this_property": ["Our DFT code, r²SCAN relaxation in a fixed cell for the elastic constants (8 atoms, 128 k-points, 6 steps): 23 s on 16 vCPUs (Intel Xeon).", "Our DFT code, r²SCAN relaxation in a fixed cell for the elastic constants, 4 runs (8 atoms, 128 k-points): from 11 s (1 step) to 24 s (5 steps) on 4 vCPUs (Intel Xeon), summing to 72 s.", "Together these used 11 vCPU-minutes."]}}